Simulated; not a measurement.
{"material": "Mo(110) on N-ended TaN(11−21) (ε-TaN structure)", "family": "metal films on conducting carbides and nitrides", "design": {"metal": "Mo(110)", "substrate": "epsilon-TaN(11-21):N"}, "interface": "Mo(110) on N-ended TaN(11−21) (ε-TaN structure)", "metal_structure": "bcc", "model": "A clean film on a clean face, at 0 K. It is strained to a common cell with at least six of its atoms to a layer, and never to a smaller one or a multiple of that, even where the two lattices match, so it usually meets the face at many different sites. The work of adhesion is the work to part them, or twice the metal's surface energy if that is less. The contact angle follows from it by the Young–Dupré equation.", "method": "r²SCAN+rVV10 with PAW at 450 eV, in the DFT code. The learned potential PET-MAD searched for the face's reconstruction and the film's placing, and DFT relaxed the lowest that it found, with the ceramic's lower half held and the film's outer layers rigid. There is no dipole correction. Each material's crystal and surface energy, and an insulator's band edges, were calculated once beforehand, and aren't among this design's timed runs.", "check_against_measurements": {"summary": "The work of adhesion was compared with published wetting, mostly read at second hand (Samsonov 1980, Xiao 1996, Nicholas 1998, Frage 2002, and others). Nearly all is of liquid drops, whose works were divided by 0.78, the median ratio of the liquids' measured tensions to the calculated surface energies. Only six pairs on these crystals were scored, too few for a verdict. Changes between Ag, Cu, Co and Ni on TiN were 0.89 J/m² off, against 1.68 for predicting none. The one change of substrate was 2.7 J/m² off, against a single doubtful angle for Co on ZrN, so the least change is supported only for a change of metal. On TiN and TiC, Ag, Cu, Co and Sn came out 0.5 to 1.2 J/m² too high. Pairs that reacted in the laboratory or were disputed were left out, though some are allowed here, such as Co on TiC. The angle was not scored, and the height is unchecked. Those six are all on the rock salt structure. Two that were found later, Cu on Mo₂C and Ag on Ti₂SnC, were missed by 0.1 and 0.2 J/m². The second was calculated to wet fully, so its value is just twice silver's surface energy. The other structures are unchecked, as are films of Sb, Bi and compounds.", "properties": {"work of adhesion": {"bar": "missed, with an error in a change of 1.30 J/m² where at most 0.45 was allowed, on 4 independent changes where 8 were needed", "least_change_taken_as_resolved": "1.5 J/m²"}}}, "warnings": ["This face's ending names its highest atoms, or an ionic crystal's highest cation, which needn't make up its whole outer plane."], "work_of_adhesion_J_per_m2": 3.82, "work_to_part_J_per_m2": 3.82, "work_to_part_before_sides_relax_J_per_m2": 5.06, "work_to_part_by_PET_MAD_J_per_m2": 3.27, "given_back_as_sides_relax_J_per_m2": {"film": 0.67, "ceramic": 0.57}, "contact_angle_degrees": 82, "metal_surface_energy_J_per_m2": 3.37, "ceramic_surface_energy_mean_of_both_faces_J_per_m2": 3.29, "first_layer_above_highest_ceramic_atom_angstrom": 1.07, "first_layer_to_nearest_ceramic_atom": {"Mo–Ta": {"least_angstrom": 2.61, "mean_angstrom": 2.9, "film_atoms": 10, "film_atoms_near_the_least": 4, "near_means_within_angstrom": 0.35}, "Mo–N": {"least_angstrom": 2.01, "mean_angstrom": 2.34, "film_atoms": 10, "film_atoms_near_the_least": 8, "near_means_within_angstrom": 0.35}}, "in_the_top_angstrom_of_a_cell_of_the_bare_face": "2 N and 1 Ta", "area_angstrom2": 70.0, "film_principal_strains": [0.06, -0.0549], "angle_as_laid_between_film_shortest_in_plane_bond_and_face_shortest_repeat_degrees": 24.8, "k_mesh": [4, 2, 1], "crystals": ["TaN is indexed in P-62m, with a = 5.189 Å, c = 2.904 Å, as DFT relaxed it. It started from the Crystallography Open Database's entry 2106407, which PET-MAD relaxed first."], "structure_relaxed_by_PET_MAD": {"cell_angstrom": [[5.946, 0.0, 0.0], [1.691, 11.772, 0.0], [0.0, 0.0, 27.941]], "elements": ["Ta", "Ta", "N", "N", "N", "N", "N", "N", "Ta", "Ta", "Ta", "Ta", "Ta", "Ta", "N", "N", "N", "N", "N", "N", "Ta", "Ta", "Ta", "Ta", "Ta", "Ta", "N", "N", "N", "N", "N", "N", "Ta", "Ta", "Ta", "Ta", "Ta", "Ta", "N", "N", "N", "N", "N", "N", "Ta", "Ta", "Ta", "Ta", "Ta", "Ta", "N", "N", "N", "N", "N", "N", "Ta", "Ta", "Ta", "Ta", "Mo", "Mo", "Mo", "Mo", "Mo", "Mo", "Mo", "Mo", "Mo", "Mo", "Mo", "Mo", "Mo", "Mo", "Mo", "Mo", "Mo", "Mo", "Mo", "Mo", "Mo", "Mo", "Mo", "Mo", "Mo", "Mo", "Mo", "Mo", "Mo", "Mo", "Mo", "Mo", "Mo", "Mo", "Mo", "Mo", "Mo", "Mo", "Mo", "Mo"], "positions_angstrom": [[5.838, 7.221, 13.651], [5.032, 1.41, 13.566], [2.781, 10.285, 13.859], [2.284, 4.173, 13.668], [5.145, 9.092, 14.044], [5.533, 3.072, 14.603], [5.3, 11.713, 13.32], [4.61, 5.667, 13.257], [6.778, 10.171, 13.164], [6.198, 4.218, 13.033], [2.628, 6.212, 13.187], [1.632, 0.361, 13.086], [3.859, 9.161, 12.34], [3.134, 3.243, 12.128], [6.809, 5.987, 11.861], [5.826, 0.056, 11.827], [5.64, 9.757, 11.367], [4.908, 3.911, 11.317], [3.119, 7.497, 11.433], [2.226, 1.566, 11.383], [6.981, 8.006, 11.155], [6.125, 2.108, 11.094], [4.709, 6.028, 11.131], [3.803, 0.12, 11.137], [2.521, 10.798, 10.255], [1.712, 4.897, 10.259], [5.33, 7.573, 9.768], [4.484, 1.687, 9.768], [4.315, 11.439, 9.424], [3.47, 5.553, 9.424], [1.648, 9.128, 9.424], [0.802, 3.241, 9.424], [3.246, 7.691, 9.216], [2.4, 1.805, 9.216], [5.51, 9.653, 9.216], [4.664, 3.767, 9.216], [6.214, 6.555, 8.24], [5.368, 0.669, 8.24], [3.938, 9.183, 7.776], [3.093, 3.297, 7.776], [2.055, 7.197, 7.514], [1.209, 1.311, 7.514], [6.17, 10.76, 7.514], [5.324, 4.874, 7.514], [1.837, 9.338, 7.27], [0.992, 3.452, 7.27], [4.081, 11.279, 7.268], [3.236, 5.393, 7.268], [4.863, 8.114, 6.273], [4.017, 2.227, 6.273], [2.45, 10.895, 5.946], [1.604, 5.009, 5.946], [6.622, 8.833, 5.5], [5.776, 2.947, 5.5], [3.898, 6.472, 5.503], [3.052, 0.586, 5.503], [1.782, 7.023, 5.502], [0.936, 1.137, 5.502], [6.379, 11.007, 5.502], [5.533, 5.121, 5.502], [10.87, 11.643, 15.518], [9.206, 8.882, 15.326], [7.464, 6.768, 15.795], [10.449, 16.179, 15.669], [8.988, 13.775, 15.568], [7.859, 11.368, 15.62], [12.088, 9.099, 15.829], [10.391, 6.58, 15.89], [7.57, 16.259, 15.998], [12.001, 13.843, 16.02], [12.109, 11.426, 17.939], [10.551, 9.104, 17.906], [8.992, 6.729, 18.004], [12.095, 16.157, 18.069], [10.56, 13.801, 18.038], [9.146, 11.447, 17.892], [7.637, 9.12, 17.97], [6.02, 6.804, 18.033], [9.141, 16.163, 17.996], [7.652, 13.757, 18.0], [10.569, 11.449, 20.218], [9.042, 9.095, 20.218], [7.514, 6.74, 20.218], [10.651, 16.158, 20.218], [9.123, 13.804, 20.218], [7.596, 11.449, 20.218], [12.015, 9.095, 20.218], [10.487, 6.74, 20.218], [7.678, 16.158, 20.218], [12.097, 13.804, 20.218], [12.056, 11.449, 22.441], [10.528, 9.095, 22.441], [9.001, 6.74, 22.441], [12.138, 16.158, 22.441], [10.61, 13.804, 22.441], [9.082, 11.449, 22.441], [7.555, 9.095, 22.441], [6.028, 6.74, 22.441], [9.164, 16.158, 22.441], [7.637, 13.804, 22.441]]}, "structure_relaxed_by_DFT": {"cell_angstrom": [[5.946, 0.0, 0.0], [1.691, 11.772, 0.0], [0.0, 0.0, 27.941]], "elements": ["Ta", "Ta", "N", "N", "N", "N", "N", "N", "Ta", "Ta", "Ta", "Ta", "Ta", "Ta", "N", "N", "N", "N", "N", "N", "Ta", "Ta", "Ta", "Ta", "Ta", "Ta", "N", "N", "N", "N", "N", "N", "Ta", "Ta", "Ta", "Ta", "Ta", "Ta", "N", "N", "N", "N", "N", "N", "Ta", "Ta", "Ta", "Ta", "Ta", "Ta", "N", "N", "N", "N", "N", "N", "Ta", "Ta", "Ta", "Ta", "Mo", "Mo", "Mo", "Mo", "Mo", "Mo", "Mo", "Mo", "Mo", "Mo", "Mo", "Mo", "Mo", "Mo", "Mo", "Mo", "Mo", "Mo", "Mo", "Mo", "Mo", "Mo", "Mo", "Mo", "Mo", "Mo", "Mo", "Mo", "Mo", "Mo", "Mo", "Mo", "Mo", "Mo", "Mo", "Mo", "Mo", "Mo", "Mo", "Mo"], "positions_angstrom": [[5.83, 7.211, 13.671], [5.044, 1.44, 13.581], [2.799, 10.241, 13.778], [2.252, 4.245, 13.618], [5.201, 9.15, 14.019], [5.726, 3.028, 14.661], [5.324, 11.717, 13.299], [4.595, 5.634, 13.272], [6.793, 10.155, 13.136], [6.161, 4.21, 13.039], [2.619, 6.231, 13.18], [1.65, 0.344, 13.098], [3.893, 9.141, 12.289], [3.138, 3.24, 12.126], [6.802, 5.983, 11.844], [5.871, 0.053, 11.805], [5.656, 9.776, 11.339], [4.896, 3.918, 11.298], [3.094, 7.49, 11.402], [2.228, 1.574, 11.369], [6.956, 8.004, 11.138], [6.107, 2.102, 11.095], [4.708, 6.029, 11.129], [3.822, 0.137, 11.133], [2.526, 10.788, 10.236], [1.699, 4.912, 10.244], [5.33, 7.573, 9.768], [4.484, 1.687, 9.768], [4.315, 11.439, 9.424], [3.47, 5.553, 9.424], [1.648, 9.128, 9.424], [0.802, 3.241, 9.424], [3.246, 7.691, 9.216], [2.4, 1.805, 9.216], [5.51, 9.653, 9.216], [4.664, 3.767, 9.216], [6.214, 6.555, 8.24], [5.368, 0.669, 8.24], [3.938, 9.183, 7.776], [3.093, 3.297, 7.776], [2.055, 7.197, 7.514], [1.209, 1.311, 7.514], [6.17, 10.76, 7.514], [5.324, 4.874, 7.514], [1.837, 9.338, 7.27], [0.992, 3.452, 7.27], [4.081, 11.279, 7.268], [3.236, 5.393, 7.268], [4.863, 8.114, 6.273], [4.017, 2.227, 6.273], [2.45, 10.895, 5.946], [1.604, 5.009, 5.946], [6.622, 8.833, 5.5], [5.776, 2.947, 5.5], [3.898, 6.472, 5.503], [3.052, 0.586, 5.503], [1.782, 7.023, 5.502], [0.936, 1.137, 5.502], [6.379, 11.007, 5.502], [5.533, 5.121, 5.502], [10.902, 11.632, 15.563], [9.301, 8.88, 15.261], [7.496, 6.805, 15.791], [10.51, 16.123, 15.654], [9.059, 13.737, 15.616], [7.917, 11.327, 15.635], [12.108, 9.085, 15.844], [10.408, 6.54, 15.876], [7.641, 16.279, 16.009], [12.054, 13.868, 16.031], [12.151, 11.438, 17.925], [10.58, 9.107, 17.907], [9.03, 6.739, 18.001], [12.15, 16.154, 18.061], [10.607, 13.796, 18.049], [9.193, 11.443, 17.886], [7.677, 9.126, 17.972], [6.059, 6.807, 18.042], [9.201, 16.165, 17.992], [7.697, 13.77, 18.016], [10.618, 11.457, 20.206], [9.09, 9.102, 20.206], [7.563, 6.748, 20.206], [10.7, 16.166, 20.206], [9.172, 13.811, 20.206], [7.645, 11.457, 20.206], [12.064, 9.102, 20.206], [10.536, 6.748, 20.206], [7.726, 16.166, 20.206], [12.145, 13.811, 20.206], [12.104, 11.457, 22.429], [10.577, 9.102, 22.429], [9.049, 6.748, 22.429], [12.186, 16.166, 22.429], [10.659, 13.811, 22.429], [9.131, 11.457, 22.429], [7.604, 9.102, 22.429], [6.076, 6.748, 22.429], [9.213, 16.166, 22.429], [7.686, 13.811, 22.429]]}, "notes_on_the_results": {"warnings": ["The ceramic's top, from which the height is taken, is at its highest N, and 0.34 Å above the bare face's. Of the atoms in its outer 1 Å, 2 of 4 N have risen by 0.21 to 0.34 Å and 1 of 4 N has sunk by 0.30 Å. The rest have kept their heights within 0.1 Å."]}, "run_times": ["search of a film's placings with PET-MAD (100 atoms): 62 s on 16 vCPUs (Intel Xeon).", "r²SCAN+rVV10 relaxation of a slab, 5 runs (40 to 100 atoms): 56 to 296 s each on 16 vCPUs (Intel Xeon)."]}